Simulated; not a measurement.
{"formula": "Na2Ni3O5", "space_group": "P-1", "property": "relaxed structure and formation energy", "method": {"name": "r²SCAN+U (U = 2.4 eV on Ni)", "program": "dft", "known_error": "On oxides and halides with a U in our tests, it missed measured formation enthalpies by 0.03 eV per atom and volumes by 1% on average. Its competing phases and elements may have used any of our builds. Put on one zero, their energies agreed within 0.13 meV per atom in nine of ten, but about one magnetic run in fifty ended in another state."}, "notes": ["A learned potential took the relaxation's first steps, and DFT finished it. No distortion of lower symmetry was looked for, except any that an order of spins or orbitals brings, so the crystal may be unstable against one.", "The hull is built from a list of measured and predicted phases of these elements, in the same method. Most of those were relaxed by a learned potential and then loosely by DFT, which in a few left the potential's cell as it was.", "The energies of the metals with a U, and of O₂, F₂ and Cl₂, each have a shift that is fitted to measured formation enthalpies.", "A label such as Na1 counts that element's sites, in the structure's order.", "The formation energy is relative to bcc Na, Ni's fitted energy and O₂'s fitted energy.", "Our list of phases has no other structure of this formula, so none was compared.", "The relaxed crystal is itself among the listed phases, one from the Materials Project.", "Its gap is called direct or indirect in the zone of the magnetic cell, which is twice as large as the crystal's primitive cell and folds its bands.", "In our tests on oxides of divalent Mn or Ni, the gap in r²SCAN with a U was mostly too narrow, by up to 1.8 eV.", "r²SCAN+U can choose the wrong magnetic order, or give one to a crystal that really has none."], "caution": "Some of these results are doubtful; see the notes after them.", "structure": {"cell": {"a": 5.122, "b": 6.047, "c": 6.863, "alpha": 104.85, "beta": 98.79, "gamma": 106.1}, "sites": [["Na", "2i", 0.2074, 0.4042, 0.4087], ["Na", "2i", 0.3991, 0.8006, 0.7955], ["Ni", "1a", 0, 0, 0], ["Ni", "1c", 0, 0.5, 0], ["Ni", "2i", 0.2035, 0.9004, 0.3944], ["Ni", "2i", 0.3988, 0.297, 0.8054], ["O", "2i", 0.0699, 0.4179, 0.7288], ["O", "2i", 0.0765, 0.975, 0.6986], ["O", "2i", 0.2664, 0.8156, 0.0917], ["O", "2i", 0.2761, 0.3658, 0.0812], ["O", "2i", 0.4943, 0.2092, 0.5186]], "relaxed_in": "r²SCAN+U (U = 2.4 eV on Ni)", "before_relaxation": {"source": "a calculated one from the Materials Project", "space_group": "P-1", "cell": {"a": 5.17, "b": 6.115, "c": 6.924, "alpha": 104.76, "beta": 98.73, "gamma": 106.18}, "sites": [["Na", "2i", 0.2067, 0.4032, 0.4061], ["Na", "2i", 0.3995, 0.8008, 0.7946], ["Ni", "1a", 0, 0, 0], ["Ni", "1c", 0, 0.5, 0], ["Ni", "2i", 0.2028, 0.9004, 0.3937], ["Ni", "2i", 0.3995, 0.2976, 0.8065], ["O", "2i", 0.0709, 0.4183, 0.728], ["O", "2i", 0.0766, 0.9753, 0.7006], ["O", "2i", 0.2657, 0.8152, 0.091], ["O", "2i", 0.2772, 0.367, 0.081], ["O", "2i", 0.4941, 0.2087, 0.5196]]}}, "values": {"formation_energy_eV_per_atom": -1.323, "energy_above_hull_meV_per_atom": 11, "band_gap_eV": 0.72, "gap_is_direct": false, "least_direct_gap_eV": 0.78, "density_g_per_cm3": 5.24, "volume_Å3_per_atom": 9.58, "magnetic_order": "antiferromagnetic", "kind_of_order_is_decided_in_this_method": true, "net_moment_μB_per_formula_unit": 0.0, "dimensions_of_bonding": 3, "is_polar": false, "nearest_neighbours_Å": {"Ni–O": 1.89, "Na–O": 2.21}, "neighbours": {"Na1 and Na2": "6 O at 2.21 to 2.40 Å [NaO₆ octahedron, angles 75 to 104°]", "Ni1": "6 O (2 at 2.11 and 4 at 2.14 Å) [NiO₆ octahedron, angles 77 to 103°]", "Ni2": "6 O (2 at 1.89, 2 at 1.90 and 2 at 1.92 Å) [NiO₆ octahedron, angles 85 to 95°]", "Ni3": "6 O at 1.90 to 2.25 Å [NiO₆ octahedron, uneven bonds, angles 80 to 99°]", "Ni4": "6 O at 2.04 to 2.11 Å [NiO₆ octahedron, angles 79 to 101°]", "O1 and O5": "3 Ni at 1.92 to 2.07 Å and 3 Na at 2.24 to 2.40 Å", "O2": "4 Ni at 1.90 to 2.25 Å and 2 Na at 2.21 and 2.30 Å", "O3 and O4": "4 Ni at 1.89 to 2.14 Å and 2 Na at 2.23 to 2.33 Å"}, "shortest_distances_of_other_pairs_Å": {"Na–Na": 2.84, "Ni–Ni": 2.92, "Na–Ni": 2.94}, "lowest_mixture_of_other_formulas": [{"formula": "NaNiO2", "space_group": "C2/m", "share_of_atoms": 0.8, "formation_energy_eV_per_atom": -1.359, "structure_is_from": "the Materials Project"}, {"formula": "NiO", "space_group": "Fm-3m", "share_of_atoms": 0.2, "formation_energy_eV_per_atom": -1.234, "structure_is_from": "the Materials Project"}], "energy_above_that_mixture_meV_per_atom": 11}, "notes_on_the_results": {"notes": ["Through its 6 O, Na1 shares edges with 5 Na and 7 Ni, and corners with 6 Ni. Through its 6 O, Na2 shares edges with 4 Na and 8 Ni, and corners with 6 Ni. Through its 6 O, each Ni shares edges with 4 to 6 Na and 6 to 8 Ni, and corners with 0 to 6 Na and 0 to 6 Ni (Ni–O–Ni 168 to 169°).", "Occupations of the d shells' natural orbitals, out of 1 for each spin, with U = 2.4 eV on Ni: Ni1, majority 1.00 × 2, 0.99 × 3 and minority 1.00 × 2, 0.99, 0.17, 0.16; Ni2, majority 1.00 × 3, 0.55 × 2 and minority 1.00 × 2, 0.99, 0.52, 0.51; Ni3, majority 1.00 × 3, 0.99, 0.62 and minority 1.00 × 2, 0.99, 0.35, 0.23; Ni4, majority 1.00 × 2, 0.99 × 3 and minority 0.99 × 3, 0.17, 0.16.", "The electrons with a U may settle in several states, and this is the lowest that a search found in this cell."]}, "run_times": {"relaxation_and_ground_state": ["The learned potential PET-OMat, first guess at the structure, which DFT may not use (20 atoms): 12 s on 4 vCPUs (Intel Xeon).", "r²SCAN+U single point, 39 runs: from 12 s (20 atoms, 72 k-points, light settings) to 4.2 min (40 atoms, 36 k-points, spin-polarised, light settings) on 4 vCPUs, summing to 42 min.", "r²SCAN+U single point, 6 runs (spin-polarised): from 10 s (20 atoms, 72 k-points, light settings) to 45 s (40 atoms, 144 k-points) on 16 vCPUs, summing to 2.9 min.", "r²SCAN+U single point, 8 runs (spin-polarised): from 3 s (40 atoms, 36 k-points, light settings) to 6 s (40 atoms, 144 k-points) on one H100 GPU, summing to 30 s.", "r²SCAN+U search for the lowest filling of the orbitals, 3 runs (spin-polarised, light settings): from 74 s (40 atoms, 8 k-points) to 2.9 min (20 atoms, 12 k-points) on 4 vCPUs (Intel Xeon), summing to 5.5 min.", "r²SCAN+U relaxation, 4 runs (spin-polarised): from 28 s (20 atoms, 120 k-points, 7 steps) to 69 s (40 atoms, 50 k-points, 7 steps) on 16 vCPUs, summing to 3.2 min.", "r²SCAN+U single point with band energies (40 atoms, 144 k-points, bands at 216 k-points, spin-polarised): 1.9 min on 16 vCPUs (AMD EPYC).", "r²SCAN+U single point with band energies, 2 runs (40 atoms, 144 k-points, spin-polarised): 5 s (bands at 45 k-points) and 5 s (bands at 30 k-points) on one H100 GPU.", "Together these used 5.3 vCPU-hours and 40 s of an H100."]}}